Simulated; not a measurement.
{"formula": "K2CaCdAs2", "space_group": "P-4m2", "property": "electric field gradients and quadrupole couplings", "method": {"name": "r²SCAN+rVV10", "program": "dft", "known_error": "In our tests on 74 crystals, 83 quadrupole couplings of various elements lay typically 10% from the measured ones, and within 25% four times in five, though small ones can be far off."}, "notes": ["The gradients are for atoms at rest. Vzz is the tensor's principal value of largest size. A coupling is the size of eQVzz/h, for the isotope's tabulated quadrupole moment Q (Stone, IAEA, INDC(NDS)-0833, 2021)."], "caution": "The crystal's structure or ground state is in some doubt; see the notes after the results.", "structure": {"cell": {"a": 4.722, "c": 7.823}, "sites": [["K", "2g", 0, 0.5, 0.3606], ["Ca", "1a", 0, 0, 0], ["Cd", "1b", 0.5, 0.5, 0], ["As", "2g", 0, 0.5, 0.7934]], "relaxed_in": "r²SCAN+rVV10", "starting_structure": "a calculated one from the Open Quantum Materials Database"}, "values": {"sites": {"K": {"Vzz_1e21_V_per_m2": -0.39, "asymmetry": 0.6, "isotope": "39K", "quadrupole_coupling_size_MHz": 0.57, "highest_NQR_line_MHz": 0.302}, "Ca": {"Vzz_1e21_V_per_m2": 0.52, "asymmetry": 0.0, "isotope": "43Ca", "quadrupole_coupling_size_MHz": 0.513, "highest_NQR_line_MHz": 0.11}, "Cd": {"Vzz_1e21_V_per_m2": 3.94, "asymmetry": 0.0}, "As": {"Vzz_1e21_V_per_m2": -17.4, "asymmetry": 0.74, "Vzz_axis": "at right angles to c", "isotope": "75As", "quadrupole_coupling_size_MHz": 131, "highest_NQR_line_MHz": 71.1}}}, "ground_state": {"method": "r²SCAN+rVV10", "program": "dft", "energy_above_hull_meV_per_atom": 0, "magnetic_order": "none"}, "notes_on_the_results": {"notes": ["By Löwdin's projections, As's p orbital along the axis of Vzz holds 1.61 electrons, and the two across it 1.46 each on average. These counts move charge from anions to cations, so they compare only between sites with like neighbours, and to about 0.03 electron. In our tests an imbalance of under 0.2 electron followed the gradient poorly.", "The remaining notes are on the crystal's structure and ground state.", "At its size, the gap in r²SCAN+rVV10 is typically 20 to 40% too narrow, by our tests, and can be under half the real one."]}, "run_times": {"this_property": ["r²SCAN+rVV10 single point with electric field gradients (6 atoms, 216 k-points): 21 s on 4 vCPUs (Intel Xeon).", "r²SCAN+rVV10 single point (6 atoms, 216 k-points): 27 s on 4 vCPUs (Intel Xeon).", "Together these used 3.2 vCPU-minutes."]}}